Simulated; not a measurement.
{"formula": "YIn2AlS6", "space_group": "C2/c", "property": "refractive index and optical absorption", "method": {"name": "r²SCAN+rVV10 by independent particles, moved to HSE06's gap, without excitons, local fields, phonons or spin–orbit coupling", "program": "dft", "known_error": "In our tests on 54 crystals with direct gaps over 1.2 eV, it missed the refractive index measured below the gap by 3% on average, while Abbe numbers were about a quarter too high, and absorption near the edge was often only half the measured."}, "notes": ["The onsets share the error of HSE06's gap. In our tests on 150 semiconductors to which it gave 1 to 4 eV, HSE06 missed the measured gap by 0.3 eV on average, and was up to about 1 eV too narrow in ionic ones.", "The remaining notes are on the crystal's structure and ground state.", "The gap in r²SCAN+rVV10 is typically 20 to 30% too narrow, by our tests."], "values": {"refractive_index_at_long_wavelengths": 2.35, "electronic_permittivity": 5.51, "refractive_index_at_589_nm": 2.48, "refractive_index_at_589_nm_by_polarisation": {"at 19° from c": 2.42, "at 41° from a": 2.5, "along b": 2.52}, "birefringence_at_long_wavelengths": 0.078, "birefringence_at_589_nm": 0.098, "abbe_number": 13, "onset_of_direct_absorption_at_1_per_μm_eV": 3.11, "onset_above_band_gap_eV": 0.36, "onset_of_direct_absorption_at_10_per_μm_eV": 3.52, "direct_absorption_at_589_nm_per_μm": 0, "efficiency_of_an_ideal_solar_cell_0.5_μm_thick_by_direct_absorption_percent": 3.7}, "structure": {"cell": {"a": 11.855, "b": 13.135, "c": 6.74, "beta": 111.67}, "sites": [["Y", "4e", 0, 0.0985, 0.25], ["In", "8f", 0.1224, 0.4131, 0.1566], ["Al", "4e", 0, 0.8272, 0.25], ["S", "8f", 0.1215, 0.2287, 0.0741], ["S", "8f", 0.1192, 0.411, 0.526], ["S", "8f", 0.1295, 0.0659, 0.6726]], "relaxed_in": "r²SCAN+rVV10", "starting_structure": "a calculated one from the Alexandria database"}, "ground_state": {"method": "r²SCAN+rVV10", "program": "dft", "energy_above_hull_meV_per_atom": 91, "magnetic_order": "none"}, "notes_on_the_results": {"notes": ["Every transition is moved up by 0.58 eV, which makes the least direct gap 2.92 eV, as in HSE06. The band gap in HSE06 is 2.75 eV, and without phonons nothing is absorbed between the two.", "The transition across r²SCAN+rVV10's least direct gap, at Γ, is weak: its Kane energy 2|p|²/m is 0.55 eV, as a mean over polarisations. The first transition at that point whose mean Kane energy is 1 eV or more lies 0.49 eV higher.", "Some polarisation reaches 1 per μm at 2.95 eV, and at 3.32 eV all of them do, a spread of 0.38 eV. The first polarisation lies at 6° from a and the last at 12° from c, 62° apart. In between, the strongest absorption falls back to 1.4 per μm, at 3.08 eV.", "Up to 10 eV, the mean ε₂, smoothed by 0.1 eV, has a peak of 8.0 at 6.5 eV.", "Sunlight (AM1.5G) offers 3.5 mA/cm² above the band gap of 2.75 eV, of which a film 500 nm thick on a mirror, with no reflection at its front, absorbs 1.7 by direct transitions. With only the radiative loss of a perfect absorber with that gap, a film's efficiency would be 3.7%."]}, "run_times": {"this_property": ["HSE06 single point with band energies (20 atoms, 24 k-points, bands at 3 k-points): 25 s on 32 vCPUs (AMD EPYC).", "r²SCAN+rVV10 single point with independent-particle optics (20 atoms, 45 k-points, 176 bands, k·p interpolation between the k-points): 29 s on 16 vCPUs (AMD EPYC).", "r²SCAN+rVV10 single point with independent-particle optics (20 atoms, 45 k-points, 1 k-point for the optics, 45 empty bands): 19 s on 16 vCPUs (AMD EPYC).", "Together these used 26 vCPU-minutes."]}}